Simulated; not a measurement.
{"formula": "Ta3N5", "space_group": "Cmcm", "property": "point defect", "of": {"defect": "interstitial Ta"}, "method": {"name": "r²SCAN supercell at one k-point, searched from several starting structures in PBEsol, relaxed in VASP, given its energies by single points in our DFT code, corrected for its size, and set against HSE06's band edges, with VASP's changes of energy in a larger supercell of 160 atoms", "program": "VASP 6.6.1 for the supercells' structures, with our DFT code for their energies, our DFT code for the band edges and the permittivity, and pydefect 0.10.1 for the correction", "known_error": "This sort of defect wasn't checked systematically, but donors' levels deeper than 0.1 eV were 0.4 eV from measured ones on average, and anion vacancies' 0.6 eV; formation energies were 0.5 eV off for Schottky and Frenkel pairs, nearly all in halides, and a like calculation of neutral oxygen vacancies was 0.8 eV off; those tests had no larger supercell. All those tests but the oxygen vacancies' had VASP's energies for the supercells, and not our DFT code's. The cells weren't relaxed again in our DFT code, which would usually change the energies only slightly. A capture's relaxation and emission peak are more sensitive to that."}, "notes": ["Charges from +5 to +1 were calculated, in a supercell of 80 atoms whose images lie 10.3 Å apart. There, at one mean-value k-point, away from Γ, VASP relaxed 25 defect structures with PBEsol, and then, with r²SCAN, the best at each charge that the defect held. A relaxation stops, often at its first step in the second functional, once it is predicted to gain under 4 meV more in the first or 8 meV in the second, and that gain is counted. One that runs out of steps may have up to 50 meV left. The size correction (after Kumagai and Oba) uses a static permittivity of 33 to 56 by axis.", "The remaining notes are on the crystal's structure and ground state.", "The gap in r²SCAN is typically 20 to 30% too narrow, by our tests."], "caution": "Some of these results are doubtful; see the notes after them.", "structure": {"cell": {"a": 3.873, "b": 10.26, "c": 10.296}, "sites": [["Ta", "4c", 0, 0.1968, 0.25], ["Ta", "8f", 0, 0.1334, 0.56], ["N", "4c", 0, 0.7631, 0.25], ["N", "8f", 0, 0.047, 0.1188], ["N", "8f", 0, 0.3079, 0.0741]], "relaxed_in": "r²SCAN", "starting_structure": "a measured one from the Crystallography Open Database"}, "values": {"host_band_gap_eV": 2.24, "stable_charges": null, "transition_levels": [{"charges": "+5/+4", "above_valence_band_eV": 1.59, "below_conduction_band_eV": 0.64}, {"charges": "+4/+3", "above_valence_band_eV": null, "below_conduction_band_eV": null}, {"charges": "+3/+1", "above_valence_band_eV": null, "below_conduction_band_eV": null}], "formation_energy_with_fermi_level_at_valence_band_top_eV": {"+5": -7.13, "+4": -5.53, "+3": -3.67, "+2": null, "+1": 0.27}, "formation_energy_with_fermi_level_in_mid_gap_eV": -1.54, "growth_for_these_energies": {"chemical_potentials_from_elements_at_0_K_eV": {"Ta": -1.7}, "in_equilibrium_with": ["solid TaN from the Materials Project"]}, "unpaired_electrons": {"+5": 0, "+4": 1, "+3": 0, "+1": 0}, "capture_of_a_carrier": {"charge_before": 4, "captures": "hole", "zero_phonon_line_eV": 1.59, "relaxation_energy_eV": 0.37, "mean_phonon_energy_meV": null, "huang_rhys_factor": null, "classical_barrier_to_nonradiative_capture_eV": null, "emission_peak_if_radiative_eV": 1.22, "emission_width_at_300_K_eV": 0.4}}, "ground_state": {"method": "r²SCAN", "program": "our DFT code", "energy_above_hull_meV_per_atom": 0, "magnetic_order": "none"}, "notes_on_the_results": {"notes": ["Aligned by the mean electrostatic potential, HSE06's valence-band top lies 0.43 eV below r²SCAN's, and its conduction-band bottom 0.22 eV above r²SCAN's, whose gap is 1.58 eV with the supercell's settings. These values leave out spin–orbit coupling, which hardly changes the ground state's gap. Unless it is said below, a deep level stays put while those edges move, so its depth changes by that edge's shift.", "The formation energies and levels are from single points in our DFT code with r²SCAN, at the same k-point, on the structures that VASP relaxed: the perfect cell's and the defect's at charges of +5, +4, +3, +2 and +1, and also as the trapped electron distorts it. The elements' energies are our DFT code's too, as the chemical potentials are. The structures, the spins, the orbitals that decide which states count, the band masses, the changes in the larger supercell and the relaxation that follows a capture are VASP's. So are r²SCAN's own gap and band edges above.", "With r²SCAN, VASP also relaxed the states that are stable or nearly so in a larger supercell, of 160 atoms whose images lie 12.9 Å apart, and corrected them likewise. That changed their energies by −0.17 eV at +5, −0.22 eV at +4, −0.10 eV at +4 with the electron trapped, −0.06 eV at +3, −0.04 eV at +2 and −0.06 eV at +1. The results include those changes, while the structures, the relaxation that follows a capture and any other state's energy are the first cell's. A still larger cell might move (+4/+3) and the formation energy by up to as much again, either way.", "A charge between +3 and +1 may be stable too. It isn't known whether the defect can turn negative.", "At a charge of +3, it has 7 N at 2.24 to 2.65 Å and 1 Ta at 2.72 Å. At a charge of +4, with one unpaired electron and 37% of the atoms' spin on one Ta, it has 6 N at 2.14 to 2.21 Å. At a charge of +1, it has 6 N at 2.20 to 2.33 Å. At a charge of +5, it has 6 N at 2.10 to 2.18 Å.", "By these energies the crystal can't form from N₂ at 1000 K and 1 bar (−1.03 eV for N), so the growth that needs the least of that gas is taken, whether or not it is the best. From its element at 0 K, whatever else that would form, it costs 1.70 eV less.", "At a charge of +4 the defect can capture a hole from the valence-band top, which frees 1.59 eV. The atoms then move, and give 0.37 eV to phonons, so the emission peaks at 1.22 eV. Of that relaxation, 0.20 eV is the correction for the cell's size, mostly for the ions' polarisation beyond it. The motion and its forces are only those within the cell. By the forces that set off that motion, the phonons' mean energy is 65 meV, and so the Huang–Rhys factor is 5.7. That makes the band 0.36 eV wide at half its height in the cold, and 0.40 eV at 300 K. The two states' parabolas cross 1.0 eV up, which is the classical barrier to capture without light. Any error in HSE06's gap passes into these energies. The atoms' path between the two charges isn't known, so the phonons' energy, the Huang–Rhys factor and the barrier can't be trusted. In our tests in GaN, this method's emission peaks were 0.15 to 0.9 eV too low.", "Where Ta has a partly filled d or f shell, its levels are less sure, since r²SCAN misplaces such a shell. At a charge of +5 the correction for the cell's size is 1.7 eV. It takes the charge as a point, and hasn't been tested here at so high a charge, so what rests on that state is less sure than usual.", "These further numbers aren't settled. With a calculated band mass of 0.46 free-electron masses, a hydrogen-like model would bind the electron at a charge of 0 by under 0.01 eV.", "No charge more negative than +1 was calculated. The defect may rearrange again to take more carriers, so which of those are stable isn't known.", "These numbers aren't settled, and are only for information. With the Fermi level at the valence-band top, the formation energy came out at 2.50 eV or less at a charge of 0. A bound isn't a run's energy, but that of the next charge with a weakly bound carrier added.", "With the Fermi level near enough to the valence-band top its energy is below zero, so it would form until it had pushed the Fermi level back.", "The size correction reaches 1.7 eV in the first supercell, so the energy at a charge of +5 is less sure. Each charge's spin was chosen in PBEsol, at a k-point that splits degenerate levels, so a higher one may be the true one. Only its likeliest places were calculated, so a lower one may have been missed. Only the nearest neighbours are listed, so longer bonds may be left out.", "At some charges this defect may be lower with a carrier that traps itself beside it, since such a trap wasn't sought at every charge. So the values that this is likeliest to change aren't given, and the others are for the structures that were found."]}, "run_times": {"this_property": ["Our DFT code, r²SCAN single point, 8 runs: from 7 s (16 atoms, 48 k-points) to 48 s (81 atoms, 1 k-point, spin-polarised, charged cell) on 4 vCPUs, summing to 3.3 min.", "Our DFT code, HSE06 single point with band energies (16 atoms, 81 k-points, bands at 10 k-points): 2.4 min on 16 vCPUs (AMD EPYC).", "Our DFT code, r²SCAN single point with band energies, 2 runs (16 atoms, 96 k-points): 10 s (bands at 4 k-points) and 16 s (bands at 15 k-points) on 4 vCPUs.", "Our DFT code, r²SCAN DFPT Γ-point phonons, permittivity and Born charges with their ground state (16 atoms, 80 k-points, further k-points of its own for the field's response): 58 s on 16 vCPUs (Intel Xeon).", "pydefect, finite-size charge corrections, 44 runs: 2 to 9 s each on 4 vCPUs (AMD EPYC), summing to 1.9 min.", "Its runs, timed or not, include those on the perfect crystal, and any on an element, but not those behind its hull of competing phases."]}}